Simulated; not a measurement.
{"formula": "YRhO3", "space_group": "C2/c", "property": "spin–orbit splittings at the band edges", "method": {"name": "r²SCAN with spin–orbit coupling", "program": "dft", "known_error": "In our tests on 11 semiconductors with no atom heavier than tellurium, r²SCAN's split-off energies were typically 5% under the measured ones (in Carrier and Wei, arXiv:cond-mat/0403409), while its gaps are usually too narrow, and its spin splittings have had only one test against measurement (Sakano et al., arXiv:1205.3005)."}, "notes": ["The bands, and so the gap, were made self-consistent with spin–orbit coupling, with no atom moved.", "The crystal has an inversion, which with time reversal keeps every level twofold, so no band's spins are split.", "Coordinates of k are in the reciprocal axes of the conventional cell.", "The remaining notes are on the crystal's structure and ground state.", "In our tests on compounds of Rh, Ir, Pd, Pt or Au with oxygen or a halogen, the gap in r²SCAN was typically 30 to 50% narrower than HSE06's, which may itself be too wide."], "caution": "The crystal's structure or ground state is in some doubt; see the notes after the results.", "structure": {"cell": {"a": 9.795, "b": 5.483, "c": 9.269, "beta": 110.15}, "sites": [["Y", "8f", 0.1426, 0.186, 0.6345], ["Rh", "4c", 0.25, 0.25, 0], ["Rh", "4e", 0, 0.272, 0.25], ["O", "8f", 0.0662, 0.2282, 0.0613], ["O", "8f", 0.1489, 0.4622, 0.8179], ["O", "8f", 0.176, 0.0478, 0.3625]], "relaxed_in": "r²SCAN", "starting_structure": "a calculated one from the Alexandria database"}, "values": {"r²SCAN_gap_without_the_coupling_eV": 1.18, "r²SCAN_gap_with_the_coupling_eV": 1.17, "valence_top_at": "near k = (0.44, 0, −0.39)", "conduction_bottom_at": "near k = (0.25, 0.33, 0.25)", "valence_spin_splitting_meV": 0, "valence_spin_splitting_coefficient_α_eV_Å": 0, "conduction_spin_splitting_meV": 0, "conduction_spin_splitting_coefficient_α_eV_Å": 0}, "ground_state": {"method": "r²SCAN", "program": "dft", "energy_above_hull_meV_per_atom": 86, "magnetic_order": "none"}, "notes_on_the_results": {"notes": ["Without the coupling, neither edge is a threefold level that lies clear of the other bands, so no split-off energy is given.", "The remaining notes are on the crystal's structure and ground state.", "The crystal lies 86 meV per atom above another structure of this formula, one from the Materials Project in space group Pnma."]}, "run_times": {"this_property": ["r²SCAN+SOC single point with band energies (20 atoms, 48 k-points, with a search for the band edges over many further k-points): 14 s on 16 vCPUs (AMD EPYC)."]}}